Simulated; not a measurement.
{"formula": "Cu3NbSe3S", "space_group": "R3m", "property": "band gap", "method": {"name": "HSE06, without phonons or spin–orbit coupling, but for the values that name the coupling", "program": "dft", "known_error": "In our tests on nine compounds of Cu with an early transition metal, HSE06 was usually too wide, by 0.3 eV on average, and in two such oxides of Ag it was within 0.25."}, "notes": ["Coordinates of k are in the reciprocal axes of the conventional cell."], "structure": {"cell": {"a": 7.883, "c": 9.884}, "sites": [["Cu", "9b", 0.1635, 0.8365, 0], ["Nb", "3a", 0, 0, 0.1702], ["Se", "9b", 0.1693, 0.8307, 0.2502], ["S", "3a", 0, 0, 0.9359]], "relaxed_in": "r²SCAN", "starting_structure": "a calculated one from the Open Quantum Materials Database"}, "values": {"band_gap_eV": 2.22, "gap_type": "indirect", "valence_top_at": "zone-boundary point k = (0, 0, 1.5)", "conduction_bottom_at": "zone-boundary point k = (0.5, 0, 0.5)", "least_direct_gap_eV": 2.8, "least_direct_gap_at": "zone-boundary point k = (0.5, 0, 0.5)", "band_gap_with_spin_orbit_eV": 2.2}, "ground_state": {"method": "r²SCAN", "program": "dft", "energy_above_hull_meV_per_atom": 0, "band_gap_eV": 1.57, "magnetic_order": "none"}, "notes_on_the_results": {"notes": ["The gap with spin–orbit coupling is HSE06's, less the 0.02 eV that the coupling takes from the gap in r²SCAN on this structure."]}, "run_times": {"this_property": ["HSE06 single point with band energies (8 atoms, 54 k-points, bands at 4 k-points): 32 s on 16 vCPUs (AMD EPYC).", "r²SCAN+SOC single point with band energies (8 atoms, 54 k-points, with a search for the band edges over many further k-points): 21 s on 16 vCPUs (AMD EPYC).", "Together these used 14 vCPU-minutes.", "Of these, the runs added for a study of the band edges with spin–orbit coupling (methods run: r²SCAN+SOC) used 5.6 vCPU-minutes.", "A calculation may also rest on runs that weren't added for it."]}}